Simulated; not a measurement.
{"formula": "CrGeSe3", "space_group": "P2_1/m", "property": "magnetic ground state among collinear orders", "method": {"name": "r²SCAN+rVV10", "program": "dft", "known_error": "On insulators without a U in our tests, it told rightly whether a magnet has a net moment or is an antiferromagnet in 124 of 135, missed measured ordered moments by 0.4 μB on average, and gave an order to 9 of 22 that really have none. Its competing phases and elements may have used one too. Put on one zero, their energies agreed within 0.13 meV per atom in nine of ten, but about one magnetic run in fifty ended in another state."}, "notes": ["The moments are spins alone, and a site's is that within a sphere whose radius is about 0.4 of its atom's shortest bond.", "A label such as Se1 counts that element's sites, in the structure's order."], "caution": "Some of these results are doubtful; see the notes after them.", "values": {"magnetic_order": "antiferromagnetic", "kind_of_order_is_decided_in_this_method": true, "net_moment_μB_per_formula_unit": 0.0, "site_moments_μB": {"Cr": [2.88, -2.88], "Ge": [0.09, -0.09], "Se1": [0.14, -0.14], "Se2": [0.09, -0.09], "Se3": [0.06, -0.06]}, "list_of_orders": [{"order": "spins opposed in none of the Cr–Cr pairs at 3.64 Å, all at 3.75 Å, all at 6.36 Å, all at 6.39 Å and none at 6.48 Å", "energy_meV_per_magnetic_atom": -0.9}, {"order": "the ground state's order (spins opposed in none of the Cr–Cr pairs at 3.64 Å, all at 3.75 Å, all at 6.36 Å, none at 6.39 Å and none at 6.48 Å)", "energy_meV_per_magnetic_atom": -0.3}, {"order": "parallel spins", "energy_meV_per_magnetic_atom": 0}, {"order": "spins opposed in none of the Cr–Cr pairs at 3.64 Å, none at 3.75 Å, none at 6.36 Å, all at 6.39 Å and none at 6.48 Å", "energy_meV_per_magnetic_atom": 3.6}, {"order": "spins opposed in all of the Cr–Cr pairs at 3.64 Å, half at 3.75 Å, half at 6.36 Å, half at 6.39 Å and all at 6.48 Å", "energy_meV_per_magnetic_atom": 26}]}, "structure": {"cell": {"a": 6.459, "b": 3.677, "c": 9.158, "beta": 88.84}, "sites": [["Cr", "2e", 0.0762, 0.25, 0.3354], ["Ge", "2e", 0.4308, 0.25, 0.7025], ["Se", "2e", 0.0797, 0.25, 0.8146], ["Se", "2e", 0.3914, 0.25, 0.166], ["Se", "2e", 0.7608, 0.25, 0.5105]], "relaxed_in": "r²SCAN+rVV10", "starting_structure": "a calculated one from the Alexandria database"}, "ground_state": {"method": "r²SCAN+rVV10", "program": "dft", "energy_above_hull_meV_per_atom": 47}, "notes_on_the_results": {"notes": ["By their coarse meshes of k-points, the list's energies can be several meV off.", "The crystal lies 47 meV per atom above another structure of this formula, one built by analogy with a form of CrGeTe₃, in space group R-3.", "Spins are opposed in all of the Cr–Cr pairs at 3.65 Å and in none at 3.68 Å. The spins form (001) layers 3.0 to 6.1 Å apart, two up and two down.", "This is the lowest state found from 12 collinear starts. The list's distances and energies, per Cr, are from rougher runs with fewer k-points, on the structure relaxed from parallel spins. With the two compared states relaxed and with the full k-points, this state lies 40 meV per Cr below parallel spins. The order that is lowest in the list ends 0.6 meV per Cr above this one. The list leaves out further states, from +6.8 up.", "By our own fit to the orders' energies, the couplings compete. So a non-collinear order, which this search leaves out, may be lower.", "This order ends lower than in the list, after a relaxation that strains the crystal by up to 1.7% and shifts atoms by up to 0.09 Å.", "Calculated moments can open a gap as narrow as this crystal's in one that is really a metal, as r²SCAN's do in TaSe₂, though a real gap may also be wider."]}}